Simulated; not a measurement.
{"material": "amorphous SiO₂/largely crystalline HfO₂ with an oxide layer of 75% Th and 25% Ge", "family": "dipole layers between amorphous silica and largely crystalline hafnia", "design": {"dopant": "Ge", "codopant": "Th", "share": 75}, "added_cations_1e14_per_cm2": {"Ge": 1.81, "Th": 5.44}, "method": "Learned potentials made this structure. NEP89 quenched the two films, and PET-MAD relaxed them, and then, with every mass set to 25 u, melted the middle of the stack at 5000 K, held it at 3200 K for 4.5 ps, cooled it to 1400 K in 9 ps and then to 100 K, and relaxed it. r²SCAN at 500 eV (PAW, Γ point, dipole correction) then relaxed it for up to 12 steps, towards 0.12 eV/Å. Atoms tagged 0 stayed where the potentials put them, and those tagged 2 moved as one body. The undoped stacks' and crystalline oxides' values were calculated beforehand in the DFT code, with the same PAW files. A threshold shift is the vacuum step of a blank, which is the same stack with a layer of HfO₂, less this stack's.", "check_against_measurements": "This method missed its check: for six elements, differences between mean shifts were 0.32 V off, where 0.25 was allowed and predicting no change gives 0.44. That supports a large change's direction, and not its size. The other quantities are unchecked. No measured shift was compared for Ge. No measured shift was compared for Th.", "limits": "There is no silicon channel, gate metal or fixed charge, and the layer was put at the interface by hand. The potentials have no explicit long-range electrostatics. PET-MAD's energies favour large dipoles more than r²SCAN's do, so it probably exaggerates differences between layers. The slab's free faces can set its gap. The melt's height is fixed by an assumed volume for each oxide, which the added thickness mostly repeats.", "note": "This is one small glass. Its step scatters from glass to glass by 0.6 to 1.2 V, depending on the layer, so only the mean of many is a prediction. A state's shares are as the DFT code divides it among the atoms, and another division would give other shares.", "zero_of_the_shifts": "The blank only adds HfO₂ to HfO₂, which should shift nothing, yet its vacuum step lies 0.26 ± 0.05 V from that of the stack with no layer, for an unknown cause. So the zero of these shifts is unsure by about that much, and those from the blank were mostly more negative than the measured ones.", "threshold_shift_of_all_cells_V": {"mean": -0.305, "standard_error": 0.062, "cells": 126, "mean_from_the_stack_with_no_layer": -0.036}, "r2SCAN": {"vacuum_step_hafnia_less_silica_eV": -0.332, "slab_gap_eV": 3.932, "highest_filled_state_shares": {"O": 0.95, "Si": 0.0, "Hf": 0.05, "Th": 0.0, "Ge": 0.0}, "lowest_empty_state_shares": {"O": 0.41, "Si": 0.03, "Hf": 0.15, "Th": 0.39, "Ge": 0.03}, "threshold_shift_V": -1.49, "largest_force_left_eV_per_angstrom": 0.061, "dopants": {"Ge": {"effective_coordination_number": 3.96, "oxygen_bond_angstrom": 1.741, "share_of_its_oxygens_on_Si": 0.38, "share_of_its_oxygens_on_Hf": 0.38}, "Th": {"effective_coordination_number": 6.37, "oxygen_bond_angstrom": 2.382, "share_of_its_oxygens_on_Si": 0.45, "share_of_its_oxygens_on_Hf": 0.61}}, "Si_O_Si_bridges": 40, "oxygens_on_one_Si": 16, "O_O_bonds": 0}, "structure_from_the_learned_potentials": {"cell_angstrom": [10.5, 10.5, 30.0], "elements": "O O Si O O O O O O Si Si Si Si O O Si O Si O O O Si Si O O Si O O Si O O O O Si O Si Si O O Si O O O O O O O O Si O O O Si O O O O Si Si Si Si O Si Si O O O O O Si O O Hf O O Hf O Hf Hf O O O Hf Hf O O Hf O Hf O Hf O O O Hf O Hf O O O O O Hf O O O O O O O O O O O O O O O O Hf O O Hf Hf O O O Hf O O Hf Hf O O O Hf O O Hf Hf O Hf Hf Hf O O Th Th O O Th Th O O O O O O O O O O Th Ge O Ge Th O", "tags": "110010010100100011101110111010101001111001101001011001010110000100111010212121212121211122222212111112212222111211112111111211222211222212212122111111111111111111111111", "positions_angstrom": [[2.734, 2.706, 12.786], [4.594, 8.38, 10.147], [0.344, 5.976, 6.422], [9.718, 9.804, 5.611], [4.32, 3.376, 10.896], [4.152, 6.838, 8.109], [7.251, 0.693, 5.495], [5.977, 5.249, 10.518], [0.529, 8.757, 7.729], [6.834, 1.641, 13.301], [0.458, 9.596, 9.102], [3.5, 6.407, 6.682], [4.174, 6.177, 13.822], [6.832, 5.11, 6.972], [0.654, 3.058, 8.154], [5.507, 4.121, 6.841], [7.09, 0.126, 9.899], [9.19, 8.052, 11.089], [8.168, 5.437, 9.392], [6.113, 8.684, 8.115], [1.251, 2.399, 10.602], [5.559, 3.782, 9.921], [7.515, 5.744, 10.823], [4.323, 5.068, 6.225], [1.197, 10.232, 12.926], [1.986, 9.398, 11.779], [5.299, 2.055, 12.945], [5.189, 3.599, 8.349], [0.25, 2.063, 9.388], [5.562, 2.706, 5.969], [10.23, 6.815, 10.69], [8.28, 10.356, 7.698], [7.761, 1.242, 12.051], [6.818, 10.139, 8.382], [4.544, 0.043, 5.579], [1.428, 3.276, 11.924], [4.284, 3.235, 12.513], [6.016, 8.991, 12.485], [9.612, 9.19, 9.989], [5.759, 1.071, 6.132], [3.595, 9.379, 7.729], [7.696, 7.387, 10.956], [6.782, 2.762, 10.176], [9.48, 6.137, 7.352], [3.546, 9.626, 12.078], [8.721, 3.647, 7.702], [3.735, 7.748, 5.72], [1.659, 9.412, 10.201], [0.486, 8.895, 6.095], [9.229, 1.941, 9.952], [8.184, 5.036, 12.097], [1.92, 6.02, 6.9], [4.563, 8.34, 8.533], [0.264, 3.017, 13.002], [1.916, 9.595, 5.65], [4.439, 4.605, 13.356], [0.292, 7.362, 5.526], [4.682, 8.495, 11.765], [7.746, 1.511, 10.462], [8.717, 0.44, 6.227], [3.476, 9.358, 6.101], [0.119, 4.393, 5.943], [10.071, 3.192, 6.938], [4.268, 2.908, 16.865], [9.642, 1.796, 6.225], [0.574, 0.648, 8.725], [4.276, 7.064, 12.457], [1.716, 7.806, 12.233], [8.363, 1.292, 18.009], [8.234, 5.179, 7.839], [9.323, 8.491, 12.666], [5.866, 0.78, 7.728], [6.628, 5.929, 22.978], [2.985, 5.931, 20.669], [4.879, 7.043, 22.687], [7.686, 1.813, 16.031], [6.627, 4.556, 24.45], [3.824, 7.047, 19.182], [1.381, 3.266, 24.078], [6.646, 0.44, 20.818], [3.13, 4.557, 24.449], [7.024, 0.528, 14.474], [8.38, 8.516, 24.074], [2.089, 9.742, 17.674], [1.382, 9.771, 22.492], [0.42, 8.815, 18.125], [8.353, 4.277, 20.452], [1.455, 1.063, 18.396], [3.128, 5.929, 22.976], [3.129, 9.806, 24.45], [10.129, 0.683, 22.974], [10.129, 4.559, 24.451], [3.13, 2.116, 24.505], [6.63, 7.366, 24.503], [1.439, 1.529, 20.334], [1.381, 4.52, 22.494], [6.956, 7.309, 19.378], [8.297, 3.761, 16.241], [7.185, 5.917, 20.728], [1.337, 4.701, 18.264], [6.726, 9.07, 16.136], [8.378, 4.521, 22.496], [8.38, 3.265, 24.078], [0.324, 6.727, 16.222], [10.129, 2.118, 24.502], [3.128, 7.365, 24.501], [4.879, 1.794, 22.688], [10.129, 7.369, 24.502], [3.21, 0.64, 20.86], [8.781, 4.376, 18.58], [4.353, 2.7, 18.472], [8.378, 9.77, 22.49], [7.903, 6.621, 17.701], [8.335, 8.775, 19.159], [5.85, 2.787, 16.364], [5.368, 8.066, 20.333], [8.379, 7.045, 22.687], [5.452, 7.486, 17.807], [7.916, 6.179, 14.947], [4.751, 3.765, 20.123], [2.686, 6.997, 17.604], [6.63, 3.244, 20.382], [9.494, 7.841, 17.246], [6.629, 0.68, 22.978], [10.05, 0.61, 20.698], [5.817, 10.204, 18.534], [10.128, 9.809, 24.444], [1.38, 8.516, 24.074], [4.879, 9.767, 22.493], [1.381, 1.797, 22.687], [8.311, 0.192, 19.728], [1.295, 4.755, 20.313], [4.88, 4.518, 22.492], [6.63, 2.116, 24.504], [6.63, 9.807, 24.449], [4.88, 8.513, 24.077], [0.157, 6.107, 13.461], [8.379, 1.797, 22.687], [3.129, 0.68, 22.978], [2.059, 5.493, 16.44], [1.379, 7.046, 22.686], [4.831, 10.015, 20.332], [10.128, 5.931, 22.978], [4.88, 3.265, 24.076], [3.818, 9.587, 16.552], [1.383, 10.026, 15.714], [9.167, 4.454, 14.102], [0.689, 8.281, 14.404], [3.166, 2.038, 16.043], [9.278, 8.773, 15.513], [6.419, 5.35, 16.49], [10.215, 3.088, 17.648], [2.672, 3.202, 20.485], [3.287, 9.062, 19.225], [0.859, 3.891, 15.704], [5.391, 6.612, 14.812], [5.149, 5.386, 19.033], [2.738, 6.367, 14.6], [7.486, 2.898, 14.077], [3.943, 4.509, 16.521], [10.077, 5.631, 20.852], [0.042, 3.08, 20.093], [1.368, 1.604, 14.749], [0.846, 6.283, 11.881], [1.702, 4.831, 11.488], [5.359, 9.19, 17.176], [7.312, 8.389, 14.151], [9.747, 1.681, 15.603]]}, "structure_after_r2SCAN": {"cell_angstrom": [10.5, 10.5, 30.0], "elements": "O O Si O O O O O O Si Si Si Si O O Si O Si O O O Si Si O O Si O O Si O O O O Si O Si Si O O Si O O O O O O O O Si O O O Si O O O O Si Si Si Si O Si Si O O O O O Si O O Hf O O Hf O Hf Hf O O O Hf Hf O O Hf O Hf O Hf O O O Hf O Hf O O O O O Hf O O O O O O O O O O O O O O O O Hf O O Hf Hf O O O Hf O O Hf Hf O O O Hf O O Hf Hf O Hf Hf Hf O O Th Th O O Th Th O O O O O O O O O O Th Ge O Ge Th O", "tags": "110010010100100011101110111010101001111001101001011001010110000100111010212121212121211122222212111112212222111211112111111211222211222212212122111111111111111111111111", "positions_angstrom": [[2.701, 2.764, 12.76], [4.562, 8.397, 10.135], [0.344, 5.976, 6.422], [9.718, 9.804, 5.611], [4.3, 3.418, 10.878], [4.152, 6.838, 8.109], [7.251, 0.693, 5.495], [5.956, 5.292, 10.463], [0.529, 8.757, 7.729], [6.795, 1.682, 13.27], [0.458, 9.596, 9.102], [3.5, 6.407, 6.682], [4.144, 6.215, 13.799], [6.832, 5.11, 6.972], [0.654, 3.058, 8.154], [5.507, 4.121, 6.841], [7.082, 0.147, 9.89], [9.162, 8.072, 11.052], [8.186, 5.42, 9.391], [6.113, 8.684, 8.115], [1.242, 2.395, 10.596], [5.549, 3.805, 9.917], [7.486, 5.784, 10.788], [4.323, 5.068, 6.225], [1.154, 10.243, 12.876], [1.974, 9.418, 11.754], [5.259, 2.086, 12.913], [5.189, 3.599, 8.349], [0.243, 2.059, 9.385], [5.562, 2.706, 5.969], [10.214, 6.85, 10.645], [8.28, 10.356, 7.698], [7.746, 1.275, 12.039], [6.818, 10.139, 8.382], [4.544, 0.043, 5.579], [1.4, 3.321, 11.889], [4.253, 3.276, 12.491], [6.008, 9.029, 12.429], [9.603, 9.224, 9.977], [5.759, 1.071, 6.132], [3.595, 9.379, 7.729], [7.669, 7.426, 10.861], [6.78, 2.796, 10.174], [9.48, 6.137, 7.352], [3.528, 9.66, 12.067], [8.721, 3.647, 7.702], [3.735, 7.748, 5.72], [1.672, 9.4, 10.17], [0.486, 8.895, 6.095], [9.218, 1.951, 9.933], [8.132, 5.112, 12.086], [1.92, 6.02, 6.9], [4.563, 8.34, 8.533], [0.216, 3.089, 12.946], [1.916, 9.595, 5.65], [4.423, 4.643, 13.336], [0.292, 7.362, 5.526], [4.662, 8.529, 11.749], [7.734, 1.535, 10.451], [8.717, 0.44, 6.227], [3.476, 9.358, 6.101], [0.119, 4.393, 5.943], [10.071, 3.192, 6.938], [4.205, 2.938, 16.813], [9.642, 1.796, 6.225], [0.574, 0.648, 8.725], [4.256, 7.097, 12.433], [1.712, 7.824, 12.202], [8.323, 1.346, 17.974], [8.234, 5.179, 7.839], [9.274, 8.483, 12.629], [5.866, 0.78, 7.728], [6.573, 5.978, 22.914], [2.952, 5.955, 20.594], [4.824, 7.091, 22.623], [7.634, 1.827, 15.992], [6.572, 4.605, 24.386], [3.754, 7.105, 19.106], [1.326, 3.314, 24.014], [6.589, 0.47, 20.752], [3.075, 4.605, 24.385], [6.97, 0.565, 14.436], [8.325, 8.564, 24.01], [2.015, 9.789, 17.614], [1.327, 9.819, 22.427], [0.362, 8.819, 18.042], [8.271, 4.324, 20.402], [1.38, 1.092, 18.347], [3.073, 5.978, 22.911], [3.074, 9.855, 24.386], [10.074, 0.731, 22.91], [10.074, 4.607, 24.386], [3.075, 2.164, 24.44], [6.575, 7.414, 24.439], [1.383, 1.569, 20.285], [1.326, 4.569, 22.43], [6.877, 7.373, 19.328], [8.229, 3.793, 16.199], [7.128, 5.976, 20.668], [1.273, 4.741, 18.209], [6.677, 9.138, 16.102], [8.323, 4.569, 22.431], [8.325, 3.314, 24.013], [0.243, 6.726, 16.154], [10.074, 2.166, 24.438], [3.074, 7.414, 24.436], [4.824, 1.843, 22.623], [10.074, 7.417, 24.438], [3.151, 0.688, 20.797], [8.685, 4.425, 18.533], [4.264, 2.783, 18.427], [8.323, 9.819, 22.426], [7.821, 6.657, 17.672], [8.267, 8.826, 19.086], [5.786, 2.786, 16.334], [5.283, 8.116, 20.271], [8.324, 7.094, 22.622], [5.372, 7.553, 17.75], [7.884, 6.22, 14.925], [4.668, 3.852, 20.073], [2.614, 7.036, 17.527], [6.536, 3.306, 20.338], [9.412, 7.859, 17.195], [6.574, 0.728, 22.913], [9.983, 0.66, 20.64], [5.712, 10.274, 18.459], [10.074, 9.857, 24.379], [1.326, 8.564, 24.01], [4.824, 9.816, 22.429], [1.326, 1.846, 22.623], [8.254, 0.228, 19.684], [1.238, 4.801, 20.265], [4.825, 4.567, 22.428], [6.575, 2.164, 24.439], [6.575, 9.855, 24.385], [4.825, 8.562, 24.012], [0.14, 6.129, 13.397], [8.324, 1.845, 22.622], [3.074, 0.728, 22.914], [2.001, 5.51, 16.4], [1.324, 7.094, 22.621], [4.765, 10.063, 20.266], [10.073, 5.979, 22.914], [4.825, 3.313, 24.012], [3.737, 9.604, 16.467], [1.315, 10.071, 15.651], [9.125, 4.51, 14.082], [0.652, 8.292, 14.38], [3.11, 2.061, 15.997], [9.232, 8.786, 15.462], [6.37, 5.358, 16.475], [10.139, 3.135, 17.626], [2.603, 3.247, 20.439], [3.206, 9.113, 19.157], [0.805, 3.898, 15.665], [5.352, 6.663, 14.789], [5.113, 5.456, 18.959], [2.699, 6.39, 14.555], [7.437, 2.944, 14.038], [3.89, 4.539, 16.457], [10.018, 5.672, 20.79], [-0.014, 3.131, 20.026], [1.303, 1.64, 14.707], [0.841, 6.319, 11.827], [1.676, 4.861, 11.41], [5.279, 9.242, 17.106], [7.265, 8.404, 14.129], [9.687, 1.715, 15.56]]}, "run_times": ["melt and quench of 2 cells with the learned potential PET-MAD, 64 runs (168 atoms): 3,576 to 6,918 s each on 4 vCPUs (AMD EPYC, Intel Xeon).", "r²SCAN relaxation, 127 runs (168 atoms): 183 to 1,219 s each on 16 vCPUs (AMD EPYC, Intel Xeon).", "HSE06 single point, 4 runs (168 atoms): 518 to 1,259 s each on 16 vCPUs (AMD EPYC, Intel Xeon)."]}